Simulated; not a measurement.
{"formula": "Sr2ScAlSe5", "space_group": "Cmc2_1", "property": "dielectric response", "method": {"name": "r²SCAN perturbation theory for the field, and r²SCAN+rVV10 finite displacements for the vibrations, at 0 K", "program": "dft", "known_error": "In our tests against measurements, in r²SCAN, electronic permittivities over 5, in transition metals' compounds, were typically 16% too high (12 crystals), and static ones under 20 in those compounds were 13% off (10, mostly measured at room temperature)."}, "notes": ["The indices and the reflectance, at normal incidence, hold well below the gap and above the vibrations, and the polarisability is by Clausius and Mossotti's relation. A single permittivity is a mean over directions, and the single index and the reflectance follow from the mean electronic permittivity. The principal indices are listed lowest first, and the birefringence is their spread.", "Tensors have x along a and y in the plane of a and b, and a Born tensor is that of the atom at its site's listed position, with a row for each direction of the field. An element's sites are numbered in the structure's order.", "The listed frequencies are harmonic, at Γ and transverse, with each degenerate set given once. Stability away from Γ wasn't calculated.", "The static permittivity is for a cell that keeps its shape, so it leaves out any part from a piezoelectric strain.", "The remaining notes are on the crystal's structure and ground state.", "The gap in r²SCAN+rVV10 is typically 20 to 30% too narrow, by our tests."], "structure": {"cell": {"a": 4.011, "b": 18.036, "c": 12.73}, "sites": [["Sr", "4a", 0, 0.1182, 0], ["Sr", "4a", 0, 0.1286, 0.362], ["Sc", "4a", 0, 0.2091, 0.6562], ["Al", "4a", 0, 0.4389, 0.2502], ["Se", "4a", 0, 0.0487, 0.6433], ["Se", "4a", 0, 0.2924, 0.0167], ["Se", "4a", 0, 0.311, 0.3075], ["Se", "4a", 0, 0.3525, 0.6781], ["Se", "4a", 0, 0.5011, 0.4104]], "relaxed_in": "r²SCAN+rVV10", "starting_structure": "a calculated one from the Alexandria database"}, "values": {"static_permittivity": 13.6, "electronic_permittivity": 5.92, "ionic_permittivity": 7.65, "refractive_index": 2.43, "principal_refractive_indices": [2.395, 2.415, 2.49], "birefringence": 0.095, "reflectance_below_the_gap": 0.174, "electronic_polarisability_Å3_per_formula_unit": 34.2, "static_permittivity_tensor": [[14.1, 0, 0], [0, 13.1, 0], [0, 0, 13.5]], "electronic_permittivity_tensor": [[6.2, 0, 0], [0, 5.83, 0], [0, 0, 5.74]], "born_charges_e": [{"site": "Sr1", "mean": 2.56, "tensor": [[2.34, 0, 0], [0, 2.56, 0.37], [0, 0.31, 2.79]]}, {"site": "Sr2", "mean": 2.67, "tensor": [[2.5, 0, 0], [0, 2.7, -0.37], [0, 0.08, 2.81]]}, {"site": "Sc", "mean": 3.43, "tensor": [[4.48, 0, 0], [0, 3.32, -0.18], [0, -0.19, 2.51]]}, {"site": "Al", "mean": 2.39, "tensor": [[2.7, 0, 0], [0, 2.41, 0.32], [0, 0.39, 2.06]]}, {"site": "Se1", "mean": -1.98, "tensor": [[-2.47, 0, 0], [0, -2.12, -0.02], [0, 0, -1.35]]}, {"site": "Se2", "mean": -2.45, "tensor": [[-3.33, 0, 0], [0, -1.51, 0.11], [0, 0.02, -2.52]]}, {"site": "Se3", "mean": -2.24, "tensor": [[-2.49, 0, 0], [0, -2.14, -0.1], [0, -0.16, -2.09]]}, {"site": "Se4", "mean": -2.33, "tensor": [[-1.96, 0, 0], [0, -2.82, -0.08], [0, -0.11, -2.22]]}, {"site": "Se5", "mean": -2.05, "tensor": [[-1.77, 0, 0], [0, -2.38, -0.11], [0, -0.19, -1.98]]}], "infrared_active_frequencies_cm-1": [42, 54, 57, 70, 75, 76, 82, 86, 91, 94, 99, 101, 101, 113, 113, 120, 124, 125, 129, 133, 133, 140, 144, 146, 153, 158, 162, 167, 176, 179, 184, 193, 197, 240, 243, 245, 254, 310, 335, 337, 417, 429], "permittivity_that_each_adds": [0.66, 0.0, 0.14, 0.61, 0.19, 0.6, 0.1, 0.0, 0.25, 0.01, 0.06, 0.0, 0.0, 0.16, 0.03, 0.05, 0.0, 0.13, 0.09, 0.08, 0.0, 0.12, 0.01, 0.38, 0.43, 0.45, 0.08, 0.19, 0.0, 1.62, 0.01, 0.03, 0.01, 0.21, 0.43, 0.01, 0.02, 0.25, 0.01, 0.12, 0.09, 0.01], "other_optical_frequencies_cm-1": [61, 70, 76, 106, 113, 134, 143, 180, 308], "highest_polar_longitudinal_frequency_cm-1": 431}, "ground_state": {"method": "r²SCAN+rVV10", "program": "dft", "energy_above_hull_meV_per_atom": 7, "magnetic_order": "none"}, "notes_on_the_results": {"notes": ["Of the 7.65 that the ions add to the mean permittivity, 1.62 comes from the vibration at 179 cm⁻¹ (kinetic energy 64% Sc and 34% Se) and 0.66 from that at 42 cm⁻¹ (63% Se and 27% Sr). The polar vibrations' mean frequency, weighted by what each adds and taken over inverse squares, is 92 cm⁻¹.", "The lowest optical vibration's kinetic energy is 63% Se and 27% Sr, and the highest one's 83% Al and 16% Se."]}, "run_times": {"this_property": ["r²SCAN+rVV10 finite-difference Γ-point phonons with their ground state (18 atoms, 40 k-points): 4.2 min on 16 vCPUs (Intel Xeon).", "r²SCAN DFPT permittivity and Born charges with their ground state (18 atoms, 40 k-points, further k-points of its own for the field's response): 33 s on 16 vCPUs (AMD EPYC).", "Together these used 77 vCPU-minutes."]}}